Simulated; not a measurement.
{"formula": "SrAgIrF6", "space_group": "P-31c", "property": "point defect", "of": {"defect": "Ir vacancy"}, "method": {"name": "r²SCAN supercell at one k-point, searched from several starting structures in PBEsol, corrected for its size, and set against HSE06's band edges", "program": "VASP 6.6.1, with our DFT code for the band edges and the permittivity, and pydefect 0.10.1 for the correction"}, "notes": ["The band edges are HSE06's, by our DFT code, 3.8 eV apart. Aligned by the mean electrostatic potential, HSE06's valence-band top lies 1.00 eV below r²SCAN's, and its conduction-band bottom 0.45 eV above r²SCAN's, whose gap is 2.33 eV with the supercell's settings. These values leave out spin–orbit coupling, which narrows the ground state's gap by 0.32 eV. Unless it is said below, a deep level stays put while those edges move, so its depth changes by that edge's shift.", "Only the nearest neighbours are listed, so longer bonds may be left out.", "The remaining notes are on the crystal's structure and ground state.", "r²SCAN puts Cu's and Ag's filled d levels too high, so such a compound's gap is typically 1 to 2 eV too narrow, and can close.", "With spin–orbit coupling a gap in r²SCAN is usually too narrow, so it needn't be nearer the real one than the gap without."], "caution": "Some of these results are doubtful; see the notes after them.", "structure": {"cell": {"a": 6.322, "c": 7.324}, "sites": [["Ag", "2b", 0, 0, 0], ["Sr", "2c", "1/3", "2/3", 0.25], ["Ir", "2d", "2/3", "1/3", 0.25], ["F", "12i", 0.0542, 0.3839, 0.6206]], "relaxed_in": "r²SCAN", "starting_structure": "a calculated one from the Alexandria database"}, "values": {"stable_charges": null, "transition_levels": null, "formation_energy_with_fermi_level_at_valence_band_top_eV": null, "formation_energy_with_fermi_level_in_mid_gap_eV": null}, "ground_state": {"method": "r²SCAN", "program": "our DFT code", "energy_above_hull_meV_per_atom": 76, "magnetic_order": "none"}, "notes_on_the_results": {"notes": ["By its imaginary polar vibration the perfect crystal would distort at 0 K, and these numbers are for the undistorted form.", "Charges from +1 to −3 were calculated, in a supercell of 54 atoms whose images lie 9.7 Å apart. There, at one mean-value k-point, away from Γ, VASP relaxed eleven defect structures with PBEsol, and then, with r²SCAN, the best at each charge that the defect held. A relaxation stops, often at its first step in the second functional, once it is predicted to gain under 4 meV more in the first or 8 meV in the second, and that gain is counted. One that runs out of steps may have up to 50 meV left. The size correction (after Kumagai and Oba) uses a static permittivity taken as 7 to 90 by axis. In our DFT code's perturbation theory with r²SCAN a polar vibration is imaginary, at 48i cm⁻¹, so the crystal has no static permittivity of its own, and that vibration is taken as real and very soft.", "The defect's levels aren't settled, since at a charge of −1 and −2 the whole cell rearranged. Started from the same rearrangement, the perfect supercell falls by 0.52 eV in PBEsol, so at the search's rough settings the crystal itself isn't stable.", "The study goes on without counting those runs of the defect, so none of the numbers below is settled. That leaves no calculated state at a charge of −1 and −2, though one there may be stable. It may lie far lower, so any formation energy below may be far too high, and any charge beyond those that were calculated is a guess. As the Fermi level rises through the gap, the defect's charge goes from 0 to −1, then −2, then −3. (0/−1) isn't settled: at a charge of 0, a further hole may well be held like the one before it, but this method can't show by how much. (−1/−2) isn't settled: at a charge of −1, a state that holds its hole may be missing. (−2/−3) isn't settled: at a charge of −2, a state that holds its hole may be missing. It isn't known whether the defect can turn positive.", "At a charge of −3, one Sr atom nearby moves 1.1 Å towards the site, and then has 9 F at 2.47 to 2.62 Å, while one other Sr atom moves 1.1 Å towards the site.", "Formation energy, not settled: −2.20 eV with the Fermi level in mid-gap (2.83 eV or less at the valence-band top and −7.87 eV at the conduction-band bottom), under the conditions of growth that favour the defect most, with a chemical potential, counted from the element at 0 K, of 0.00 eV for Ir, in equilibrium with elemental Ir. Where the energy is below zero, the defect would form until it had moved the Fermi level. These energies put the crystal 76 meV per atom above its competing phases of other formulas, so it is taken as level with them, which narrows the chemical potentials' range or fixes them.", "At a charge of +1, −1 and −2 at least one starting structure didn't settle, or rearranged the whole cell, and is left out. At a charge of −1 or above, the vacancy's holes can bond the anions around it in many ways. So further starting structures brought those anions together, or moved one towards the empty site. The most promising new structures, if any, were also relaxed in r²SCAN, and count where it finds them clearly lower. A still lower one isn't ruled out. Not every starting structure settled in the search for a distortion that traps a hole at a charge of −3, so a lower state at a charge of −2 may have been missed.", "These further numbers aren't settled. With a calculated band mass of 5.4 free-electron masses, a hydrogen-like model would bind the hole at a charge of −2 by roughly 2.5 eV, though it doesn't hold for so tight an orbit.", "The remaining notes are on the crystal's structure and ground state.", "The crystal's relaxation moved far from the starting structure."], "on_the_method": {"known_error": "This sort of defect wasn't checked systematically, but donors' levels deeper than 0.1 eV were 0.4 eV from measured ones on average, and anion vacancies' 0.6 eV; formation energies were 0.5 eV off for Schottky and Frenkel pairs, nearly all in halides, and a like calculation of neutral oxygen vacancies was 0.8 eV off."}}, "run_times": {"this_property": ["Our DFT code, r²SCAN single point (18 atoms, 4×4×4 k-mesh): 12 s on 4 vCPUs (AMD EPYC).", "Our DFT code, HSE06 single point with band energies (18 atoms, 4×4×4 k-mesh, bands at 3 k-points): 2.7 min on 16 vCPUs (Intel Xeon).", "Our DFT code, r²SCAN single point with band energies (18 atoms, 81 k-points, bands at 4 k-points): 10 s on 4 vCPUs (Intel Xeon).", "Our DFT code, r²SCAN DFPT Γ-point phonons, permittivity and Born charges with their ground state (18 atoms, 81 k-points, further k-points of its own for the field's response): 1.9 min on 16 vCPUs (Intel Xeon).", "pydefect, finite-size charge corrections, 13 runs: 2 to 4 s each on 4 vCPUs, summing to 35 s.", "Its runs, timed or not, include those on the perfect crystal, and any on an element, but not those behind its hull of competing phases."]}}